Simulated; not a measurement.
{"property": "adsorption energy", "adsorbate": "Hf(OtBu)4", "adsorbate_name": "tetrakis(tert-butoxo)hafnium", "adsorbate_formula": "C16H36HfO4", "surface": "Ru(0001), with a full layer of H in fcc hollows", "series": ["Adsorption of compounds of Hf on Ru(0001), with a full layer of H in fcc hollows, changing the ligands", "Adsorption of Hf(OtBu)4 on Ru(0001), changing how the surface is ended"], "definition": "The energy of the slab with one adsorbate, less those of the relaxed clean slab and the free adsorbate, so that a negative one means binding. It has no zero-point, thermal or spin–orbit term.", "method": "Plane-wave PAW DFT, with a dipole correction and Gaussian smearing of 0.2 eV, extrapolated to none. r²SCAN+rVV10 relaxed the slabs at a cutoff of 570 eV with a shifted 2×2 mesh, and their energies are single points with a shifted 3×3 mesh. rev-vdW-DF2 and vdW-DF2 each relaxed the lowest structure and its references again, with no search of its own (so a looser form may be lower in it) and with the slab scaled to its own lattice, at 510 eV (570 for vdW-DF2). The free adsorbate is in a box, at Γ with 0.01 eV of smearing, relaxed from a conformer that the learned potential OrbMol chose. The DFT code's cutoffs are the middle of a smooth edge, and its single points have its search for lower electronic states. The slab's runs have no spin.", "slab": "The slab was cut from the bulk crystal, with 4 atomic layers. The lowest 2 are held at the bulk's places. Its pattern was then repeated in a wider cell. Its cell has 100 Ru and 25 H, and one adsorbate on one side, which is 0.63 per nm².", "search": "The learned potential PET-MAD with D3 and another learned potential proposed poses from 240 starts and 48 further moves. DFT took a few steps in 10 trials, and went on to relax 4. The search was for the whole molecule, and didn't look for its reactions, whose products may lie much lower. Starts were put in contact, so a barrier may lie between the gas and a structure here.", "known_errors": "This sort of face wasn't checked against measurements. On others r²SCAN+rVV10 mostly bound small adsorbates too strongly, with mean errors of 23% for atoms, radicals and CO on bare metals, 31% for other molecules there and 41% on bare conducting compounds. Against the RPA on its own structures, on Cu, Ru, Mo and TiN, r²SCAN+rVV10 bound molecules more strongly by 0.42 eV on average (44%, in 38 cases), and atoms and radicals by 0.45 eV (12%, in 17). rev-vdW-DF2 did so by 21% and 13%. In 70 random cases, two searches that were at least as thorough as this one differed by over 0.05 eV in five (by up to 1.2 eV, or about 50%), and in a sixth only one of them found a minimum with the molecule whole. So a lower structure is missed in a few per cent or more. In 25 cases, 1.3 to 2 times the area moved the energy by 0.02 eV on average (1%), and 0.19 at most. On ten metallic faces two more held layers moved CO's and O's energies by 0.06 eV on average (2%), and by 0.13 at most.", "adsorption_energy_eV": {"r²SCAN+rVV10": -1.05, "rev-vdW-DF2": -0.85, "vdW-DF2": -0.86}, "agreement": "The 3 functionals agree on the sign. They span 0.20 eV, or 19% of r²SCAN+rVV10's value.", "log10_of_the_desorption_rate_per_s": {"about": "Only an estimate, which takes the binding energy for the barrier. Its prefactor of 1e16 per second is assumed, and could be off by two or three powers of ten. Each 0.1 eV of error in the energy is about another, and r²SCAN+rVV10 mostly binds too strongly, so the true rate is probably higher, and may lie outside the range. A reaction may come first.", "150 °C": {"r²SCAN+rVV10": 3, "range_over_the_functionals": [3, 6]}, "300 °C": {"r²SCAN+rVV10": 7, "range_over_the_functionals": [7, 9]}}, "in_r²SCAN+rVV10": {"geometry": {"about": "A bond here is a distance within 0.4 Å of the sum of two covalent radii, or 0.3 Å with H.", "binding": "No atom of it is within bonding distance of the surface, and it has no ordinary hydrogen bond.", "pair_that_comes_nearest_to_a_bond_ang": {"adsorbate H to surface Ru": 3.21}, "height_of_its_lowest_C_over_the_outermost_Ru_ang": 3.94, "largest_move_in_the_slab_but_for_H_ang": {"Ru": 0.0}, "shortest_distance_to_its_periodic_images_ang": 4.58}, "parts_of_the_energy_eV": {"straining_the_slab": 0.0, "straining_the_adsorbate": 0.01, "between_its_periodic_images_without_the_slab": -0.02, "joining_the_two_in_those_shapes": -1.04}, "rVV10's_term_within_the_whole_eV": -0.9, "bader_charges_e": {"net_on_the_adsorbate's_atoms": -0.04}, "dipole_of_the_free_adsorbate_debye": 0.23, "work_function_clean_and_covered_eV": [5.08, 5.04], "d_band_centre_of_the_clean_site_from_the_fermi_level_eV": {"Ru": -1.81}, "structure": {"about": "In Å, from the slab's nearest atom, with z along the outward normal.", "cell_ang": [[13.485, 0.0, 0.0], [-6.743, 11.678, 0.0], [0.0, 0.0, 31.0]], "adsorbate": ["Hf -1.35 0.76 5.07", "C 2.27 2.79 4.83", "C 1.29 2.30 3.77", "C 1.93 1.21 2.91", "C 0.80 3.46 2.91", "O 0.17 1.74 4.43", "H 3.15 3.23 4.36", "H 1.80 3.54 5.46", "H 2.59 1.96 5.46", "H 2.25 0.37 3.53", "H 2.80 1.60 2.37", "H 1.20 0.84 2.17", "H 0.06 3.10 2.18", "H 1.62 3.92 2.36", "H 0.32 4.21 3.53", "C -4.76 1.29 2.91", "C -3.99 2.29 3.78", "C -4.90 2.88 4.85", "C -3.39 3.40 2.92", "O -2.94 1.60 4.41", "H -5.17 0.49 3.53", "H -5.58 1.78 2.38", "H -4.09 0.85 2.17", "H -5.74 3.42 4.40", "H -5.30 2.08 5.48", "H -4.34 3.57 5.48", "H -2.82 4.09 3.54", "H -2.71 2.97 2.18", "H -4.17 3.96 2.39", "C -2.60 -2.30 2.91", "C -1.34 -2.29 3.78", "C -1.41 -3.39 4.83", "C -0.10 -2.45 2.91", "O -1.26 -1.05 4.44", "H -2.71 -3.24 2.37", "H -3.49 -2.15 3.53", "H -2.56 -1.49 2.18", "H -2.29 -3.25 5.46", "H -0.52 -3.36 5.47", "H -1.47 -4.38 4.37", "H -0.11 -3.40 2.37", "H -0.04 -1.64 2.19", "H 0.80 -2.42 3.54", "C -0.02 1.95 8.58", "C -1.30 1.14 8.35", "C -2.53 1.98 8.67", "C -1.28 -0.13 9.19", "O -1.35 0.77 6.99", "H 0.07 2.26 9.62", "H 0.85 1.35 8.31", "H -0.03 2.84 7.95", "H -2.54 2.28 9.71", "H -3.44 1.40 8.46", "H -2.55 2.87 8.04", "H -1.25 0.10 10.25", "H -0.41 -0.74 8.93", "H -2.18 -0.72 8.99"], "nearest_atoms_of_the_slab": ["H 0.00 0.00 0.00", "H -4.04 2.34 -0.01", "H -2.68 0.00 0.00", "H 1.36 2.34 -0.01", "H -1.34 -2.35 -0.01", "H -1.34 2.32 0.00", "H -5.39 -0.01 0.00", "H 0.01 -4.67 0.00", "H 1.36 -2.34 0.00", "H 0.01 4.68 0.00", "H -6.73 2.33 0.00", "H 2.71 4.67 0.00", "H -2.69 4.68 0.00", "H -2.69 -4.67 0.00", "H -5.39 4.67 0.00", "H 4.05 2.33 0.00", "H -4.04 -2.34 0.00", "H 2.71 -0.01 0.00", "Ru -4.04 0.77 -1.04", "Ru 1.36 0.77 -1.04", "Ru -2.69 3.11 -1.04", "Ru 0.01 3.11 -1.04", "Ru -2.69 -1.56 -1.04", "Ru 0.01 -1.56 -1.04", "Ru -1.34 -3.90 -1.04", "Ru 2.71 3.11 -1.04", "Ru -5.39 3.11 -1.04", "Ru -4.04 -3.90 -1.03"]}}, "as_the_other_functionals_relaxed_it": {"rev-vdW-DF2": {"lattice_longer_by_percent": 0.5, "distance_from_its_H_to_Ru_ang": 3.25}, "vdW-DF2": {"lattice_longer_by_percent": 3.6, "distance_from_its_H_to_Ru_ang": 3.33}}, "orbital_levels_from_the_vacuum_eV": {"about": "An empty level within 1.2 eV of the vacuum is left out.", "r²SCAN+rVV10": {"free_adsorbate": {"highest_filled": -6.15}}}, "runs_below": "They are those on the slab with its adsorbate, and any that ran out of memory. The references' had like inputs, and are left out with their warnings. The first steps were stopped after six on purpose, which the DFT code can call a failure.", "run_times": ["relaxations with a learned potential, and not DFT (182 atoms): 60 s on one shared H100.", "search for poses with the learned potential PET-MAD-S 1.6.0 and D3 (182 atoms): 3,009 s on 16 vCPUs (Intel Xeon).", "run in the DFT code that needed more memory, 7 runs: 52 to 377 s each on 8 vCPUs (AMD EPYC, Intel Xeon).", "r²SCAN+rVV10 first steps from several poses in the DFT code, 3 runs (182 atoms): 944 to 2,312 s each on 16 vCPUs (AMD EPYC).", "r²SCAN+rVV10 relaxation (182 atoms): 156 s on 16 vCPUs (Intel Xeon).", "r²SCAN+rVV10 single point, 4 runs (182 atoms): 411 to 1,716 s each on 32 vCPUs (Intel Xeon).", "rev-vdW-DF2 relaxation (182 atoms): 400 s on 16 vCPUs (AMD EPYC).", "rev-vdW-DF2 single point (182 atoms): 142 s on 32 vCPUs (AMD EPYC).", "vdW-DF2 relaxation (182 atoms): 1,406 s on 16 vCPUs (Intel Xeon).", "vdW-DF2 single point (182 atoms): 207 s on 32 vCPUs (Intel Xeon)."]}